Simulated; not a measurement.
{"formula": "Ni10Sn5P3", "space_group": "P-1", "property": "orbital make-up of the electronic states", "method": {"name": "r²SCAN, with Löwdin's projections of the states", "program": "our DFT code", "known_error": "In our tests on 61 crystals, our DFT code and VASP agreed within 0.05 eV on a centre and 1 point on a share nine times in ten, but another choice of orbitals often changes a share by 10 to 60% of itself, and typically moves a centre by 0.1 eV, or by 0.3 for an early metal's d and 0.7 for a metal's p."}, "notes": ["Our DFT code projects the states on free atoms' orbitals, made orthogonal by Löwdin's method, and our own script averages over energy, so counts and shares are approximate.", "A shell's centre is the mean energy of the middle 80% of its filled states, over all its element's atoms, and its marks are the means around their 10% and 90% points. Its count includes its share of the bonds, so a formally empty shell has one too.", "Energies are from the Fermi level, and states are counted down to −12 eV, or −17 for Sn 5s, Sn 5p and P 3p. A shell may have gaps between its marks, so its centre is a mean and needn't be a level. Weight in a distant band can pull a mark far out, and the centre too.", "Densities of states are of both spins, and are converged to about 5%, except beside narrow peaks and in dips. Those at the Fermi level are averaged over about 0.1 eV, so beside a steep edge they take in its tail.", "The rest of the states lies in shells that aren't named, such as most elements' outer s, or in no orbital, as between the atoms. Most metals' empty p shells aren't projected on, so their neighbours' counts and shares take in part of that weight.", "These states are calculated without spin–orbit coupling, which would split Sn 5p."], "structure": {"cell": {"a": 6.385, "b": 8.289, "c": 10.238, "alpha": 73.54, "beta": 84.4, "gamma": 82.94}, "sites": [["Ni", "1a", 0, 0, 0], ["Ni", "1h", 0.5, 0.5, 0.5], ["Ni", "2i", 0.0569, 0.7039, 0.203], ["Ni", "2i", 0.0593, 0.4306, 0.1272], ["Ni", "2i", 0.1361, 0.8634, 0.3761], ["Ni", "2i", 0.1441, 0.3509, 0.5488], ["Ni", "2i", 0.2699, 0.2119, 0.9633], ["Ni", "2i", 0.2862, 0.7285, 0.7999], ["Ni", "2i", 0.3437, 0.3962, 0.3063], ["Ni", "2i", 0.3965, 0.6075, 0.0686], ["Ni", "2i", 0.4225, 0.082, 0.2938], ["Sn", "2i", 0.036, 0.1826, 0.3725], ["Sn", "2i", 0.2054, 0.0505, 0.7591], ["Sn", "2i", 0.2978, 0.4496, 0.742], ["Sn", "2i", 0.3506, 0.9125, 0.1306], ["Sn", "2i", 0.4673, 0.8178, 0.5022], ["P", "2i", 0.076, 0.7184, 0.9838], ["P", "2i", 0.1971, 0.5929, 0.3994], ["P", "2i", 0.3941, 0.3155, 0.1143]], "relaxed_in": "r²SCAN", "starting_structure": "a calculated one from the Materials Project"}, "values": {"filled_shells": {"Ni 3d": {"electrons_per_atom": 8.9, "centre_eV": -2.38, "lower_mark_eV": -4.2, "upper_mark_eV": -1.1}, "Sn 5s": {"electrons_per_atom": 1.5, "centre_eV": -7.93, "lower_mark_eV": -10.3, "upper_mark_eV": -3.3}, "Sn 5p": {"electrons_per_atom": 2.8, "centre_eV": -3.89, "lower_mark_eV": -8.1, "upper_mark_eV": -1.0}, "P 3p": {"electrons_per_atom": 3.8, "centre_eV": -5.33, "lower_mark_eV": -7.6, "upper_mark_eV": -1.8}}, "states_at_the_fermi_level_per_eV_per_atom": 0.39, "mean_states_per_eV_per_atom_in_ranges_from_the_fermi_level": {"−1.5 to 0 eV": 0.74, "−0.3 to 0 eV": 0.43, "0 to 0.3 eV": 0.34, "0 to 1.5 eV": 0.38}, "shares_at_the_fermi_level_percent": {"Ni 3d": 57, "Sn 5p": 20, "P 3p": 12, "Sn 5s": 4, "the rest": 7}, "states_at_the_fermi_level_per_eV_per_atom_of_its_element": {"Ni 3d": 0.4, "Sn 5s": 0.062, "Sn 5p": 0.28, "P 3p": 0.27}}, "ground_state": {"method": "r²SCAN", "program": "our DFT code", "energy_above_hull_meV_per_atom": 0, "magnetic_order": "none"}, "notes_on_the_results": {"notes": ["Within 1.5 eV of the Fermi level the density of states, per eV and atom and averaged over about 0.1 eV, is highest (1.98) at the lower end of that range. Within 1.5 eV of the Fermi level it is lowest (0.32) at +0.35 eV."]}, "run_times": {"this_property": ["Our DFT code, r²SCAN single point with density of states (36 atoms, 120 k-points, 693-point k-mesh for the density of states): 10 min on 16 vCPUs (AMD EPYC)."]}}